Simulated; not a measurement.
{"formula": "Ag5Ga", "space_group": "C2/m", "property": "electric field gradients and quadrupole couplings", "method": {"name": "r²SCAN", "program": "dft", "known_error": "In our tests on 74 crystals, 83 quadrupole couplings of various elements lay typically 10% from the measured ones, and within 25% four times in five, though small ones can be far off."}, "notes": ["The gradients are for atoms at rest. Vzz is the tensor's principal value of largest size. A coupling is the size of eQVzz/h, for the isotope's tabulated quadrupole moment Q (Stone, IAEA, INDC(NDS)-0833, 2021). A site's number counts its element's sites in the structure's order."], "caution": "Some of these results are doubtful; see the notes after them.", "structure": {"cell": {"a": 9.139, "b": 4.125, "c": 5.763, "beta": 109.75}, "sites": [["Ag", "2a", 0, 0, 0], ["Ag", "4i", 0.3279, 0, 0.6672], ["Ag", "4i", 0.3403, 0, 0.1731], ["Ga", "2c", 0, 0, 0.5]], "relaxed_in": "r²SCAN", "starting_structure": "a calculated one from the Alexandria database"}, "values": {"sites": {"Ag1": {"Vzz_1e21_V_per_m2": -2.21, "asymmetry": 0.86}, "Ag2": {"Vzz_1e21_V_per_m2": -1.18, "asymmetry": 0.87}, "Ag3": {"Vzz_1e21_V_per_m2": -1.77, "asymmetry": 0.61}, "Ga": {"Vzz_1e21_V_per_m2": -1.16, "asymmetry": 0.3, "Vzz_axis": "at 27° to its shortest bond (to Ag)", "isotope": "69Ga", "quadrupole_coupling_size_MHz": 4.81, "highest_NQR_line_MHz": 2.44}}}, "ground_state": {"method": "r²SCAN", "program": "dft", "energy_above_hull_meV_per_atom": 18, "magnetic_order": "none"}, "notes_on_the_results": {"notes": ["At Ga, a coarser mesh of k-points changes the gradient by 10%.", "By Löwdin's projections, Ga's p orbital along the axis of Vzz holds 0.94 electrons, and the two across it 0.90 each on average. These counts move charge from anions to cations, so they compare only between sites with like neighbours, and to about 0.03 electron. In our tests an imbalance of under 0.2 electron followed the gradient poorly.", "At Ag1, Ag2 and Ag3, a coarser mesh of k-points may change the gradient by up to a quarter, or by 0.04 × 10²¹ V/m² where it is small.", "Where the asymmetry is near 1, Vzz's sign and axis say little."]}, "run_times": {"this_property": ["r²SCAN single point with electric field gradients, 2 runs (6 atoms): 14 s (1,944 k-points) and 27 s (3,840 k-points) on 16 vCPUs (AMD EPYC).", "r²SCAN single point (6 atoms, 972 k-points): 44 s on 4 vCPUs (AMD EPYC).", "Together these used 14 vCPU-minutes."]}}